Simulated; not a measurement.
{"formula": "Mg2Ge", "space_group": "Fm-3m", "property": "sound speeds, the Debye temperature, and rough estimates of the thermal conductivity", "method": {"name": "Christoffel's equation for sound, starting from the crystal as relaxed in OFR2", "program": "VASP 6.6.1", "run_in": "OFR2", "by_quantity": ["Debye temperature, longitudinal speed of sound, transverse speed of sound: OFR2, from the elastic constants"], "in_general": "The elastic constants, from strained cells in the ground state's own method, give the speeds and the Debye temperature. Cahill's model gives the conductivity of a glass, and Slack's formula a rough one for the crystal, with no scattering calculated and the anharmonicity guessed from Poisson's ratio. In our test on 51 measured crystals, with r²SCAN's elastic constants, Slack's was typically off by a factor of 2.6, either way. The ground state's own program gives the stresses. Our own scripts fit the elastic constants to them, and apply the published formulas."}, "structure": {"cell": {"a": 6.314}, "sites": [["Mg", "8c", 0.25, 0.25, 0.25], ["Ge", "4a", 0, 0, 0]], "relaxed_in": "OFR2", "starting_structure": "a measured one from the Crystallography Open Database"}, "values": {"longitudinal_sound_speed_of_a_polycrystal_in_km/s": 6.16, "shear_sound_speed_of_a_polycrystal_in_km/s": 3.93, "Debye_mean_of_the_sound_speeds_in_km/s": 4.32, "highest_sound_speed_in_any_direction_in_km/s": 6.19, "lowest_sound_speed_in_any_direction_in_km/s": 3.91, "acoustic_impedance_of_a_polycrystal_in_MRayl": 19.7, "Debye_temperature_from_the_elastic_constants_in_K": 466, "least_lattice_thermal_conductivity_at_300_K_by_Cahill's_model_in_W/(m_K)": 0.9, "lattice_thermal_conductivity_at_300_K_by_Slack's_formula_in_W/(m_K)": 47.2}, "notes_on_the_results": {"notes": ["Sound, from the elastic constants by VASP's OFR2: in a polycrystal 6.16 km/s lengthwise and 3.93 in shear, from a bulk modulus of 55.6 GPa, a shear modulus of 49.5 GPa and a density of 3.20 g/cm³. Its acoustic impedance is 19.7 MRayl.", "The three waves' speeds in km/s are 6.19, 3.91 and 3.91 along a. Over all directions they range from 3.91 to 6.19.", "Debye temperature: 466 K, from a mean speed of 4.32 km/s, which is over the single crystal's directions and weights the slowest waves most.", "Cahill's model gives 0.90 W/(m K) at 300 K for the conductivity that its lattice would have as a glass, which is roughly the least that it could have.", "Slack's formula gives 47 W/(m K) at 300 K, for 3 atoms in the primitive cell and a Grüneisen parameter of 1.13, which is only guessed from Poisson's ratio, 0.16. No scattering of phonons was calculated."]}, "run_times": {"this_calculation": ["The learned potential PET-OMat, finite-difference Hessian to precondition DFT's relaxation, 2 runs (3 atoms): 8 to 10 s each on 4 vCPUs (Intel Xeon).", "VASP, OFR2 relaxation in a fixed cell for the elastic constants, 2 runs (3 atoms, 17×17×17 k-mesh, 2 steps): 8.9 to 13 min each on 32 vCPUs.", "Together these used 12 vCPU-hours."]}}